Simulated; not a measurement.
{"formula": "La4Mg3Fe2", "space_group": "P2/m", "property": "plasma frequency and Fermi velocity", "method": {"name": "r²SCAN", "program": "The DFT code and BoltzTraP2 26.3.1", "known_error": "In our tests on 28 metals, its plasma frequencies missed the measured ones by 13% in the median and were mostly too high, most of all in the magnets Fe and FeSn, at 1.7 and 2.6 times the measured."}, "notes": ["BoltzTraP2 interpolated the bands from 869 irreducible k-points. The sums over the Fermi surface are at 300 K, without spin–orbit coupling. The plasma frequency is Drude's, unscreened. All electrons are taken to have one mean free path λ, which isn't calculated. Correlations that make electrons heavier are left out.", "These are the figures of the magnetic order that is given, and can change much with that order.", "The remaining notes are on the crystal's structure and ground state.", "r²SCAN puts the magnetic metals Cr, Fe and Co too low in energy beside many of their compounds, so one that has been made can seem unstable, most of all where that element is among its competing phases.", "r²SCAN can give a metal moments that are too large, or that the real one lacks, and can choose the wrong order."], "structure": {"cell": {"a": 7.837, "b": 3.991, "c": 8.554, "beta": 109.89}, "sites": [["La", "2m", 0.0919, 0, 0.7206], ["La", "2m", 0.3896, 0, 0.1897], ["Mg", "1b", 0, 0.5, 0], ["Mg", "2n", 0.295, 0.5, 0.506], ["Fe", "2n", 0.3609, 0.5, 0.9042]], "relaxed_in": "r²SCAN", "starting_structure": "a calculated one from the Open Quantum Materials Database"}, "values": {"plasma_frequency_eV": 2.21, "rms_fermi_velocity_1e5_m_per_s": 2.54, "resistivity_times_mean_free_path_1e-16_ohm_m2": 27.3, "lowest_plasma_frequency_eV": 1.92, "highest_plasma_frequency_eV": 2.42, "resistivity_times_mean_free_path_along_best_axis_1e-16_ohm_m2": 22.9, "resistivity_times_mean_free_path_along_worst_axis_1e-16_ohm_m2": 34.1}, "ground_state": {"method": "r²SCAN", "program": "dft", "energy_above_hull_meV_per_atom": 123, "magnetic_order": "antiferromagnetic"}, "notes_on_the_results": {"notes": ["The plasma frequency is 2.42 eV along b, 2.26 at 9° from the normal to the bc plane and 1.92 at 9° from c, with a root mean square of 2.21. On their own k-mesh, these sums have 0.81 states per eV and atom at the Fermi level.", "The resistivity times λ is 22.9 × 10⁻¹⁶ Ω m² along b, 27.2 at 2° from a and 34.1 at 2° from the normal to the ab plane, with a harmonic mean of 27.3."]}, "run_times": {"this_property": ["r²SCAN single point with band energies, 8 runs (18 atoms, 192 k-points, spin-polarised): from 53 s (bands at 50 k-points) to 2.5 min (bands at 320 k-points) on 16 vCPUs (AMD EPYC), summing to 16 min.", "BoltzTraP2, band interpolation and Boltzmann transport, 4 runs (18 atoms, 24 bands): from 4 s (50 irreducible k-points) to 8 s (869 irreducible k-points) on 4 vCPUs (AMD EPYC), summing to 22 s.", "Together these used 4.3 vCPU-hours."]}}